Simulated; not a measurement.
{"formula": "KAgAl2Cl8", "space_group": "R-3", "property": "orbital make-up of the electronic states", "method": {"name": "r²SCAN+rVV10, with Löwdin's projections of the states", "program": "our DFT code", "known_error": "In our tests on 61 crystals, our DFT code and VASP agreed within 0.05 eV on a centre and 1 point on a share nine times in ten, but another choice of orbitals often changes a share by 10 to 60% of itself, and typically moves a centre by 0.1 eV, or by 0.3 for an early metal's d and 0.7 for a metal's p."}, "notes": ["Our DFT code projects the states on free atoms' orbitals, made orthogonal by Löwdin's method, and our own script averages over energy, so counts and shares are approximate.", "A shell's centre is the mean energy of the middle 80% of its filled states, over all its element's atoms, and its marks are the means around their 10% and 90% points. Its count includes its share of the bonds, so a formally empty shell has one too.", "Energies are from the valence-band top, and states are counted down to −12 eV, or −17 for K 3p, Al 3p and Cl 3p. A shell may have gaps between its marks, so its centre is a mean and needn't be a level. Weight in a distant band can pull a mark far out, and the centre too.", "The shares of the highest filled and the lowest empty state are means over any states that are degenerate with them. Those within 0.3 eV can differ, since a flatter band nearby can outweigh that state.", "The remaining notes are on the crystal's structure and ground state.", "r²SCAN+rVV10 puts Cu's and Ag's filled d levels too high, so such a compound's gap is typically 1 to 2 eV too narrow, and can close."], "caution": "Some of these results are doubtful; see the notes after them.", "structure": {"cell": {"a": 6.294, "c": 26.653}, "sites": [["K", "3a", 0, 0, 0], ["Ag", "3b", 0, 0, 0.5], ["Al", "6c", 0, 0, 0.2514], ["Cl", "6c", 0, 0, 0.3317], ["Cl", "18f", -0.0023, 0.3541, 0.44]], "relaxed_in": "r²SCAN+rVV10", "starting_structure": "a calculated one from the Alexandria database"}, "values": {"filled_shells": {"K 3p": {"electrons_per_atom": 6.0, "centre_eV": -12.44, "lower_mark_eV": -12.5, "upper_mark_eV": -12.4}, "Ag 4d": {"electrons_per_atom": 9.9, "centre_eV": -1.25, "lower_mark_eV": -3.0, "upper_mark_eV": -0.1}, "Al 3p": {"electrons_per_atom": 1.5, "centre_eV": null, "lower_mark_eV": null, "upper_mark_eV": -2.5}, "Cl 3p": {"electrons_per_atom": 5.5, "centre_eV": -2.39, "lower_mark_eV": -4.2, "upper_mark_eV": -1.1}}, "shares_within_0.3_eV_of_the_valence_band_top_percent": {"Ag 4d": 57, "Cl 3p": 40, "Al 3p": 1, "the rest": 2}, "shares_within_0.3_eV_of_the_conduction_band_bottom_percent": {"Cl 3p": 8, "Al 3p": 1, "the rest": 91}, "shares_of_the_highest_filled_state_percent": {"Ag 4d": 52, "Cl 3p": 46, "the rest": 2}, "shares_of_the_lowest_empty_state_percent": {"Cl 3p": 6, "the rest": 94}}, "ground_state": {"method": "r²SCAN+rVV10", "program": "our DFT code", "energy_above_hull_meV_per_atom": 4, "magnetic_order": "none"}, "notes_on_the_results": {"notes": ["Part of Al 3p lies far down, among the s bands, which pull its lower mark down to −14.7 eV, and can pull its centre too, which comes out at −8.15 eV, so neither is given as a value.", "The highest energy at which K 3p holds most of the states is −12.42 eV, and the next band begins 7.05 eV above that.", "The rest of the states lies in shells that aren't named, such as most elements' outer s, or in no orbital, as between the atoms. At the conduction-band bottom it is so large that the named shells are a poor description. Most metals' empty p shells aren't projected on, so their neighbours' counts and shares take in part of that weight."]}, "run_times": {"this_property": ["Our DFT code, r²SCAN+rVV10 single point with density of states (12 atoms, 5×5×5 k-mesh, 11×11×11 k-mesh for the density of states): 32 s on 16 vCPUs (Intel Xeon)."]}}